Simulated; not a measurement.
{"material": "amorphous SiO₂/largely crystalline HfO₂ with an oxide layer of 75% Ba and 25% Sr", "family": "dipole layers between amorphous silica and largely crystalline hafnia", "design": {"dopant": "Sr", "codopant": "Ba", "share": 75}, "added_cations_1e14_per_cm2": {"Ba": 5.44, "Sr": 1.81}, "method": "Learned potentials made this structure. NEP89 quenched the two films, and PET-MAD relaxed them, and then, with every mass set to 25 u, melted the middle of the stack at 5000 K, held it at 3200 K for 4.5 ps, cooled it to 1400 K in 9 ps and then to 100 K, and relaxed it. r²SCAN at 500 eV (PAW, Γ point, dipole correction) then relaxed it for up to 12 steps, towards 0.12 eV/Å. Atoms tagged 0 stayed where the potentials put them, and those tagged 2 moved as one body. The undoped stacks' and crystalline oxides' values were calculated beforehand in the DFT code, with the same PAW files. A threshold shift is the vacuum step of a blank, which is the same stack with a layer of HfO₂, less this stack's.", "check_against_measurements": "This method missed its check: for six elements, differences between mean shifts were 0.32 V off, where 0.25 was allowed and predicting no change gives 0.44. That supports a large change's direction, and not its size. The other quantities are unchecked. No measured shift was compared for Ba. Measured with Sr alone, in other stacks: the most negative of five caps of unknown dose (Kirsch et al., Applied Physics Letters, 2008), whose shifts were 0.25 to 0.6 V in size (Sivasubramani et al., VLSI Symposium 2007).", "limits": "There is no silicon channel, gate metal or fixed charge, and the layer was put at the interface by hand. The potentials have no explicit long-range electrostatics. PET-MAD's energies favour large dipoles more than r²SCAN's do, so it probably exaggerates differences between layers. The slab's free faces can set its gap. The melt's height is fixed by an assumed volume for each oxide, which the added thickness mostly repeats.", "note": "This is one small glass. Its step scatters from glass to glass by 0.6 to 1.2 V, depending on the layer, so only the mean of many is a prediction. A state's shares are as the DFT code divides it among the atoms, and another division would give other shares.", "zero_of_the_shifts": "The blank only adds HfO₂ to HfO₂, which should shift nothing, yet its vacuum step lies 0.26 ± 0.05 V from that of the stack with no layer, for an unknown cause. So the zero of these shifts is unsure by about that much, and those from the blank were mostly more negative than the measured ones.", "threshold_shift_of_all_cells_V": {"mean": -1.369, "standard_error": 0.078, "cells": 128, "mean_from_the_stack_with_no_layer": -1.104}, "r2SCAN": {"vacuum_step_hafnia_less_silica_eV": -0.65, "slab_gap_eV": 4.119, "highest_filled_state_shares": {"Si": 0.0, "O": 0.94, "Hf": 0.04, "Sr": 0.0, "Ba": 0.01}, "lowest_empty_state_shares": {"Si": 0.0, "O": 0.41, "Hf": 0.56, "Sr": 0.01, "Ba": 0.02}, "threshold_shift_V": -0.617, "largest_force_left_eV_per_angstrom": 0.073, "dopants": {"Ba": {"effective_coordination_number": 5.71, "oxygen_bond_angstrom": 2.696, "share_of_its_oxygens_on_Si": 0.47, "share_of_its_oxygens_on_Hf": 0.6}, "Sr": {"effective_coordination_number": 5.74, "oxygen_bond_angstrom": 2.506, "share_of_its_oxygens_on_Si": 0.38, "share_of_its_oxygens_on_Hf": 0.69}}, "Si_O_Si_bridges": 43, "oxygens_on_one_Si": 10, "O_O_bonds": 0}, "structure_from_the_learned_potentials": {"cell_angstrom": [10.5, 10.5, 30.0], "elements": "Si O Si O O O O O O Si O O Si O O O Si O O O Si O O O Si O O O O O Si O Si Si Si Si Si Si O O O O O Si Si O O O Si O O Si O Si Si O O Si O Si O O O O Si O O O O O Si O O O O Hf O O O O Hf O O Hf O Hf Hf O O O O O Hf O Hf O Hf O Hf Hf Hf O Hf O Hf O Hf O Hf O O Hf O O Hf O Hf O O O O O O Hf Hf Hf Hf O O O O Hf O O O O O O O O O Hf O O Sr O O Ba Ba Ba O Ba O Sr O O O O Ba Ba", "tags": "1101011001111011100000001111101011110001110010010010100110011011100100011222211212221212111121121112121222112221121122111211122112222222111122121111111111111111", "positions_angstrom": [[3.069, 5.6, 17.1], [5.231, 1.913, 12.686], [9.562, 9.841, 6.705], [7.694, 6.408, 12.469], [8.583, 8.67, 6.097], [10.235, 5.478, 12.107], [10.087, 2.504, 12.058], [3.155, 3.699, 8.26], [9.185, 4.072, 6.0], [1.277, 5.573, 12.714], [2.794, 10.432, 10.402], [0.668, 10.11, 11.877], [8.016, 8.14, 9.79], [2.905, 9.26, 7.992], [3.701, 8.008, 10.124], [6.047, 3.249, 10.48], [2.627, 9.06, 9.564], [1.441, 1.63, 7.696], [7.373, 2.01, 6.179], [2.531, 6.176, 7.71], [7.741, 3.559, 6.631], [5.068, 5.57, 7.99], [2.299, 7.861, 5.769], [6.284, 1.317, 8.451], [2.269, 0.117, 11.94], [1.212, 2.88, 9.957], [9.176, 9.278, 9.999], [3.574, 5.447, 10.144], [8.21, 1.832, 10.289], [8.574, 0.166, 7.722], [6.449, 7.531, 12.242], [7.752, 3.458, 8.287], [3.653, 6.739, 11.111], [7.013, 2.492, 9.402], [6.011, 3.224, 12.183], [8.544, 1.906, 11.878], [7.122, 0.737, 7.194], [2.515, 6.272, 6.092], [0.587, 4.054, 7.715], [3.128, 9.974, 13.092], [8.248, 0.599, 12.7], [9.89, 7.968, 12.091], [2.121, 0.061, 5.791], [1.067, 1.28, 6.127], [9.122, 6.544, 11.703], [4.037, 5.784, 5.615], [10.129, 0.573, 5.792], [1.146, 8.455, 9.932], [3.575, 5.255, 8.544], [0.416, 9.106, 7.216], [5.41, 4.449, 13.031], [7.108, 8.424, 6.796], [1.47, 5.788, 17.083], [5.492, 5.781, 6.429], [1.964, 9.177, 6.666], [6.867, 8.368, 10.914], [4.974, 6.886, 12.03], [1.657, 3.068, 8.432], [7.347, 8.009, 8.355], [1.078, 2.797, 11.539], [8.765, 6.709, 10.132], [6.373, 9.893, 6.636], [2.299, 6.695, 12.034], [1.777, 4.107, 12.2], [10.485, 8.994, 10.923], [0.985, 2.749, 5.418], [1.237, 5.369, 5.544], [7.655, 3.141, 12.544], [6.233, 7.219, 6.163], [6.572, 4.59, 6.103], [0.334, 4.105, 6.115], [6.488, 8.311, 13.625], [7.867, 6.885, 20.913], [2.39, 8.175, 22.762], [0.627, 3.242, 24.577], [4.139, 7.061, 23.049], [5.884, 5.655, 22.563], [1.928, 0.578, 19.411], [4.134, 1.887, 20.99], [7.643, 0.435, 24.514], [4.165, 8.038, 18.186], [4.135, 3.246, 24.575], [0.633, 0.433, 24.52], [4.133, 1.81, 23.05], [9.378, 0.833, 18.396], [0.639, 7.059, 23.055], [7.307, 9.536, 18.135], [7.631, 3.244, 24.573], [8.086, 9.565, 20.102], [6.006, 3.446, 19.222], [2.19, 7.94, 19.155], [9.779, 0.87, 15.324], [9.381, 4.394, 24.15], [0.244, 9.438, 20.549], [5.194, 2.992, 17.289], [2.377, 0.398, 22.565], [9.386, 7.807, 20.059], [9.236, 8.521, 18.071], [5.985, 1.726, 20.152], [2.381, 4.393, 24.15], [2.321, 6.144, 20.29], [5.883, 2.926, 22.755], [2.363, 2.415, 20.19], [4.131, 5.685, 24.516], [0.629, 1.808, 23.048], [4.145, 8.494, 24.577], [10.116, 6.765, 16.953], [0.454, 1.961, 20.94], [5.884, 4.395, 24.144], [7.638, 8.494, 24.575], [5.889, 8.178, 22.754], [10.163, 10.275, 16.816], [3.843, 4.312, 16.487], [9.382, 5.654, 22.57], [2.284, 9.462, 20.491], [6.134, 7.882, 18.378], [9.392, 9.646, 24.146], [9.392, 8.176, 22.762], [8.858, 5.818, 15.892], [9.646, 6.187, 18.825], [7.838, 1.84, 20.882], [0.644, 8.491, 24.582], [3.469, 2.399, 18.506], [3.296, 0.484, 17.668], [9.476, 0.523, 20.344], [7.634, 1.81, 23.044], [5.892, 9.643, 24.145], [7.728, 9.777, 16.275], [3.988, 9.735, 19.364], [5.886, 0.402, 22.563], [7.63, 5.687, 24.522], [7.639, 7.061, 23.05], [4.136, 0.435, 24.519], [2.38, 2.922, 22.765], [9.387, 0.401, 22.559], [2.375, 5.65, 22.567], [1.395, 5.724, 14.268], [3.99, 7.034, 20.945], [1.718, 4.272, 19.98], [4.362, 1.542, 16.213], [0.633, 5.683, 24.527], [2.39, 9.644, 24.151], [4.148, 9.374, 16.751], [9.381, 2.928, 22.757], [8.885, 9.352, 14.059], [6.642, 3.522, 16.143], [3.828, 6.875, 16.409], [5.65, 0.117, 14.354], [8.988, 3.23, 15.026], [9.499, 4.242, 20.382], [6.129, 0.77, 18.458], [2.347, 8.24, 14.768], [1.626, 0.115, 16.771], [5.939, 5.841, 20.074], [0.015, 8.445, 15.816], [0.585, 6.884, 20.975], [2.09, 1.709, 12.186], [3.68, 5.827, 18.642], [6.311, 5.907, 15.127], [3.422, 3.127, 14.097]]}, "structure_after_r2SCAN": {"cell_angstrom": [10.5, 10.5, 30.0], "elements": "Si O Si O O O O O O Si O O Si O O O Si O O O Si O O O Si O O O O O Si O Si Si Si Si Si Si O O O O O Si Si O O O Si O O Si O Si Si O O Si O Si O O O O Si O O O O O Si O O O O Hf O O O O Hf O O Hf O Hf Hf O O O O O Hf O Hf O Hf O Hf Hf Hf O Hf O Hf O Hf O Hf O O Hf O O Hf O Hf O O O O O O Hf Hf Hf Hf O O O O Hf O O O O O O O O O Hf O O Sr O O Ba Ba Ba O Ba O Sr O O O O Ba Ba", "tags": "1101011001111011100000001111101011110001110010010010100110011011100100011222211212221212111121121112121222112221121122111211122112222222111122121111111111111111", "positions_angstrom": [[3.586, 5.251, 16.928], [5.369, 1.715, 12.598], [9.562, 9.841, 6.705], [7.826, 6.137, 12.275], [8.583, 8.67, 6.097], [10.419, 5.337, 11.802], [10.136, 2.443, 12.022], [3.155, 3.699, 8.26], [9.185, 4.072, 6.0], [1.3, 5.513, 12.726], [2.838, 10.337, 10.392], [0.722, 9.955, 11.849], [8.101, 8.072, 9.745], [2.905, 9.26, 7.992], [3.776, 7.925, 10.141], [6.083, 3.219, 10.473], [2.702, 8.969, 9.558], [1.441, 1.63, 7.696], [7.373, 2.01, 6.179], [2.531, 6.176, 7.71], [7.741, 3.559, 6.631], [5.068, 5.57, 7.99], [2.299, 7.861, 5.769], [6.284, 1.317, 8.451], [2.308, 0.019, 11.924], [1.273, 2.958, 9.988], [9.27, 9.205, 9.932], [3.581, 5.385, 10.144], [8.231, 1.766, 10.266], [8.574, 0.166, 7.722], [6.624, 7.321, 12.211], [7.752, 3.458, 8.287], [3.752, 6.646, 11.133], [7.037, 2.467, 9.398], [6.06, 3.096, 12.162], [8.6, 1.838, 11.85], [7.122, 0.737, 7.194], [2.515, 6.272, 6.092], [0.587, 4.054, 7.715], [3.193, 9.927, 13.078], [8.388, 0.533, 12.715], [9.96, 7.787, 11.951], [2.121, 0.061, 5.791], [1.067, 1.28, 6.127], [9.237, 6.359, 11.498], [4.037, 5.784, 5.615], [10.129, 0.573, 5.792], [1.233, 8.314, 9.882], [3.575, 5.255, 8.544], [0.416, 9.106, 7.216], [5.398, 4.26, 13.036], [7.108, 8.424, 6.796], [1.99, 5.35, 16.801], [5.492, 5.781, 6.429], [1.964, 9.177, 6.666], [7.018, 8.251, 10.934], [5.118, 6.75, 11.982], [1.657, 3.068, 8.432], [7.347, 8.009, 8.355], [1.142, 2.772, 11.567], [8.857, 6.621, 9.946], [6.373, 9.893, 6.636], [2.452, 6.567, 12.13], [1.825, 3.982, 12.435], [10.568, 8.862, 10.849], [0.985, 2.749, 5.418], [1.237, 5.369, 5.544], [7.706, 3.055, 12.518], [6.233, 7.219, 6.163], [6.572, 4.59, 6.103], [0.334, 4.105, 6.115], [6.757, 8.021, 13.626], [8.447, 6.525, 20.708], [2.93, 7.843, 22.597], [1.167, 2.91, 24.412], [4.679, 6.73, 22.883], [6.424, 5.323, 22.398], [2.466, 0.223, 19.296], [4.671, 1.588, 20.828], [8.183, 0.103, 24.348], [4.666, 7.694, 18.034], [4.675, 2.914, 24.41], [1.173, 0.101, 24.354], [4.672, 1.479, 22.885], [9.927, 0.571, 18.255], [1.179, 6.727, 22.89], [7.794, 9.2, 17.982], [8.171, 2.913, 24.408], [8.599, 9.247, 19.915], [6.508, 3.121, 19.065], [2.697, 7.599, 18.982], [10.394, 0.62, 15.136], [9.921, 4.062, 23.985], [0.758, 9.105, 20.365], [5.699, 2.59, 17.155], [2.917, 0.066, 22.4], [9.944, 7.475, 19.834], [9.679, 8.182, 17.873], [6.516, 1.408, 20.008], [2.921, 4.062, 23.985], [2.833, 5.801, 20.128], [6.422, 2.594, 22.59], [2.882, 2.074, 20.047], [4.671, 5.354, 24.351], [1.169, 1.476, 22.883], [4.685, 8.162, 24.412], [10.603, 6.404, 16.645], [0.971, 1.63, 20.779], [6.424, 4.064, 23.979], [8.178, 8.162, 24.41], [6.429, 7.846, 22.588], [10.607, 9.986, 16.654], [4.419, 3.987, 16.336], [9.922, 5.322, 22.404], [2.797, 9.086, 20.356], [6.642, 7.539, 18.184], [9.932, 9.315, 23.981], [9.932, 7.844, 22.596], [9.167, 5.45, 15.874], [10.345, 5.893, 18.6], [8.374, 1.524, 20.717], [1.183, 8.159, 24.417], [3.925, 2.076, 18.341], [3.763, 0.125, 17.555], [9.994, 0.201, 20.187], [8.174, 1.478, 22.879], [6.432, 9.312, 23.98], [8.278, 9.623, 16.155], [4.507, 9.365, 19.236], [6.426, 0.07, 22.398], [8.17, 5.355, 24.357], [8.178, 6.729, 22.884], [4.675, 0.103, 24.353], [2.92, 2.59, 22.6], [9.927, 0.069, 22.393], [2.915, 5.318, 22.402], [1.094, 5.84, 14.239], [4.512, 6.711, 20.774], [2.236, 3.931, 19.846], [4.765, 1.196, 16.075], [1.173, 5.351, 24.362], [2.93, 9.312, 23.985], [4.645, 9.048, 16.618], [9.921, 2.597, 22.591], [9.293, 9.213, 13.93], [7.089, 3.05, 15.927], [4.301, 6.547, 16.234], [6.069, -0.071, 14.224], [9.39, 2.913, 14.931], [10.028, 3.938, 20.181], [6.603, 0.472, 18.297], [2.768, 8.08, 14.738], [2.104, -0.302, 16.658], [6.473, 5.527, 19.916], [0.378, 8.186, 15.626], [1.127, 6.572, 20.821], [2.113, 1.611, 12.12], [4.173, 5.496, 18.47], [6.638, 5.532, 15.026], [3.564, 2.683, 14.129]]}, "run_times": ["melt and quench of 2 cells with the learned potential PET-MAD, 64 runs (160 atoms): 3,698 to 8,943 s each on 4 vCPUs (AMD EPYC, Intel Xeon).", "r²SCAN relaxation, 128 runs (160 atoms): 133 to 767 s each on 16 vCPUs (AMD EPYC, Intel Xeon).", "HSE06 single point, 4 runs (160 atoms): 456 to 1,087 s each on 16 vCPUs (AMD EPYC, Intel Xeon)."]}